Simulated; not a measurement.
{"formula": "C12H12FNO3", "space_group": "P-1", "property": "band gap", "method": {"name": "HSE06, without phonons or spin–orbit coupling, but for the values that name the coupling", "program": "dft", "known_error": ""}, "notes": ["Coordinates of k are in the reciprocal axes of the conventional cell."], "values": {"band_gap_eV": 3.21, "gap_type": "direct", "valence_top_at": "zone-boundary point k = (0, 0, 0.5)", "conduction_bottom_at": "zone-boundary point k = (0, 0, 0.5)", "least_direct_gap_eV": 3.21, "band_gap_with_spin_orbit_eV": 3.21}, "structure": {"cell": {"a": 7.55, "b": 7.578, "c": 9.696, "alpha": 98.79, "beta": 107.46, "gamma": 92.06}, "sites": [["C", "2i", 0.0042, 0.0204, 0.2916], ["C", "2i", 0.0306, 0.7859, 0.0479], ["C", "2i", 0.126, 0.596, 0.3857], ["C", "2i", 0.1409, 0.1962, 0.928], ["C", "2i", 0.1533, 0.0788, 0.8066], ["C", "2i", 0.1775, 0.0042, 0.2689], ["C", "2i", 0.1855, 0.8869, 0.1455], ["C", "2i", 0.3023, 0.7118, 0.4688], ["C", "2i", 0.3335, 0.5933, 0.8211], ["C", "2i", 0.3626, 0.2101, 0.4859], ["C", "2i", 0.4714, 0.6921, 0.4279], ["C", "2i", 0.475, 0.5636, 0.2997], ["H", "2i", -0.0116, 0.1097, 0.3847], ["H", "2i", 0.0249, 0.6207, 0.4446], ["H", "2i", 0.0437, 0.6946, 0.9548], ["H", "2i", 0.07, 0.6255, 0.275], ["H", "2i", 0.1512, 0.4545, 0.3723], ["H", "2i", 0.19, 0.6272, 0.7871], ["H", "2i", 0.2626, 0.2745, 1.0054], ["H", "2i", 0.2862, 0.0631, 0.7873], ["H", "2i", 0.24, 0.2256, 0.521], ["H", "2i", 0.3631, 0.5368, 0.9217], ["H", "2i", 0.427, 0.7128, 0.8378], ["H", "2i", 0.4649, 0.085, 0.3364], ["O", "2i", 0.3021, 0.8253, 0.5763], ["O", "2i", 0.339, 0.4843, 0.2047], ["O", "2i", 0.3494, 0.4632, 0.7022], ["N", "2i", 0.3428, 0.0987, 0.3617], ["F", "2i", 0.3534, 0.8741, 0.1231]], "relaxed_in": "r²SCAN+rVV10", "starting_structure": "a measured one from the Crystallography Open Database"}, "ground_state": {"method": "r²SCAN+rVV10", "program": "dft", "energy_above_hull_meV_per_atom": 242, "band_gap_eV": 2.52, "magnetic_order": "none"}, "notes_on_the_results": {"notes": ["The valence bands are as high at the zone-boundary point k = (0.5, 0, 0), to within 0.01 eV.", "Spin–orbit coupling doesn't change the gap in r²SCAN on this structure, and so is taken not to change HSE06's.", "The remaining notes are on the crystal's structure and ground state.", "Its volume ends 6% smaller than in the measured structure from which it began. The calculation leaves out thermal and zero-point expansion."]}, "run_times": {"this_property": ["HSE06 single point with band energies (58 atoms, 18 k-points, bands at 6 k-points): 26 s on 32 vCPUs (Intel Xeon).", "r²SCAN single point, 2 runs (58 atoms): 10 s (18 k-points) and 13 s (96 k-points) on 16 vCPUs.", "r²SCAN single point with band energies, 2 runs (58 atoms, 18 k-points): 14 s (bands at 29 k-points) and 16 s (bands at 106 k-points) on 16 vCPUs.", "r²SCAN+SOC single point with band energies (58 atoms, 18 k-points, with a search for the band edges over many further k-points): 16 s on 16 vCPUs (AMD EPYC).", "Together these used 32 vCPU-minutes.", "Of these, the runs added for a study of the band edges with spin–orbit coupling (methods run: r²SCAN, r²SCAN+SOC) used 18 vCPU-minutes.", "A calculation may also rest on runs that weren't added for it."]}}